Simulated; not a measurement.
{"formula": "ZrAu8", "space_group": "I4/mmm", "property": "orbital make-up of the electronic states", "method": {"name": "r²SCAN, with Löwdin's projections of the states", "program": "our DFT code", "known_error": "In our tests on 61 crystals, our DFT code and VASP agreed within 0.05 eV on a centre and 1 point on a share nine times in ten, but another choice of orbitals often changes a share by 10 to 60% of itself, and typically moves a centre by 0.1 eV, or by 0.3 for an early metal's d and 0.7 for a metal's p."}, "notes": ["Our DFT code projects the states on free atoms' orbitals, made orthogonal by Löwdin's method, and our own script averages over energy, so counts and shares are approximate.", "A shell's centre is the mean energy of the middle 80% of its filled states, over all its element's atoms, and its marks are the means around their 10% and 90% points. Its count includes its share of the bonds, so a formally empty shell has one too.", "Energies are from the Fermi level, and states are counted down to −12 eV, or −17 for Zr 4d. A shell may have gaps between its marks, so its centre is a mean and needn't be a level. Weight in a distant band can pull a mark far out, and the centre too.", "Densities of states are of both spins, and are converged to about 5%, except beside narrow peaks and in dips. Those at the Fermi level are averaged over about 0.1 eV, so beside a steep edge they take in its tail.", "These states are calculated without spin–orbit coupling, which would split Au 5d."], "caution": "Some of these results are doubtful; see the notes after them.", "values": {"filled_shells": {"Zr 4d": {"electrons_per_atom": 3.0, "centre_eV": -3.44, "lower_mark_eV": -6.7, "upper_mark_eV": -0.2}, "Au 5d": {"electrons_per_atom": 9.7, "centre_eV": -4.57, "lower_mark_eV": -6.5, "upper_mark_eV": -2.7}}, "states_at_the_fermi_level_per_eV_per_atom": 0.47, "mean_states_per_eV_per_atom_in_ranges_from_the_fermi_level": {"−1.5 to 0 eV": 0.34, "−0.3 to 0 eV": 0.5, "0 to 0.3 eV": 0.47, "0 to 1.5 eV": 0.47}, "shares_at_the_fermi_level_percent": {"Zr 4d": 36, "Au 5d": 23, "the rest": 40}, "states_at_the_fermi_level_per_eV_per_atom_of_its_element": {"Zr 4d": 1.53, "Au 5d": 0.12}}, "structure": {"cell": {"a": 8.905, "c": 4.09}, "sites": [["Zr", "2a", 0, 0, 0], ["Au", "8h", 0.3362, 0.3362, 0], ["Au", "8i", 0.3309, 0, 0]], "relaxed_in": "r²SCAN", "starting_structure": "a calculated one from the Alexandria database"}, "ground_state": {"method": "r²SCAN", "program": "our DFT code", "energy_above_hull_meV_per_atom": 75, "magnetic_order": "none"}, "notes_on_the_results": {"notes": ["Within 1.5 eV of the Fermi level the density of states, per eV and atom and averaged over about 0.1 eV, is highest (0.74) at +0.95 eV. It stays above half of that from −0.62 to +1.18 eV. Within 1.5 eV of the Fermi level it is lowest (0.18) at −1.05 eV.", "The rest of the states lies in shells that aren't named, such as most elements' outer s, or in no orbital, as between the atoms. At the Fermi level it is so large that the named shells are a poor description. Most metals' empty p shells aren't projected on, so their neighbours' counts and shares take in part of that weight."]}, "run_times": {"this_property": ["Our DFT code, r²SCAN single point with density of states (9 atoms, 10×10×10 k-mesh, 18×18×18 k-mesh for the density of states): 30 s on 16 vCPUs (AMD EPYC)."]}}